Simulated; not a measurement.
{"formula": "Sr2Cu3ZnGe4", "space_group": "P-4m2", "property": "electric field gradients and quadrupole couplings", "method": {"name": "r²SCAN", "program": "dft", "known_error": "In our tests on 74 crystals, 83 quadrupole couplings of various elements lay typically 10% from the measured ones, and within 25% four times in five, though small ones can be far off."}, "notes": ["The gradients are for atoms at rest. Vzz is the tensor's principal value of largest size. A coupling is the size of eQVzz/h, for the isotope's tabulated quadrupole moment Q (Stone, IAEA, INDC(NDS)-0833, 2021). A site's number counts its element's sites in the structure's order."], "caution": "Some of these results are doubtful; see the notes after them.", "structure": {"cell": {"a": 4.243, "c": 10.413}, "sites": [["Sr", "2g", 0, 0.5, 0.2501], ["Cu", "1a", 0, 0, 0], ["Cu", "2g", 0, 0.5, 0.6278], ["Zn", "1b", 0.5, 0.5, 0], ["Ge", "1c", 0.5, 0.5, 0.5], ["Ge", "1d", 0, 0, 0.5], ["Ge", "2g", 0, 0.5, 0.8657]], "relaxed_in": "r²SCAN", "starting_structure": "a calculated one from the Alexandria database"}, "values": {"sites": {"Sr": {"Vzz_1e21_V_per_m2": 2.76, "asymmetry": 0.36, "isotope": "87Sr", "quadrupole_coupling_size_MHz": 20.4, "highest_NQR_line_MHz": 3.36}, "Cu1": {"Vzz_1e21_V_per_m2": -0.68, "asymmetry": 0.0, "Vzz_axis": "along c", "isotope": "63Cu", "quadrupole_coupling_size_MHz": 3.62, "highest_NQR_line_MHz": 1.81}, "Cu2": {"Vzz_1e21_V_per_m2": -1.65, "asymmetry": 0.03, "Vzz_axis": "along c (towards a neighbouring Ge)", "isotope": "63Cu", "quadrupole_coupling_size_MHz": 8.79, "highest_NQR_line_MHz": 4.4}, "Zn": {"Vzz_1e21_V_per_m2": -1.39, "asymmetry": 0.0, "isotope": "67Zn", "quadrupole_coupling_size_MHz": 4.09, "highest_NQR_line_MHz": 1.23}, "Ge1": {"Vzz_1e21_V_per_m2": -12.0, "asymmetry": 0.0, "isotope": "73Ge", "quadrupole_coupling_size_MHz": 56.9, "highest_NQR_line_MHz": 9.48}, "Ge2": {"Vzz_1e21_V_per_m2": -11.1, "asymmetry": 0.0, "isotope": "73Ge", "quadrupole_coupling_size_MHz": 52.8, "highest_NQR_line_MHz": 8.81}, "Ge3": {"Vzz_1e21_V_per_m2": null}}}, "ground_state": {"method": "r²SCAN", "program": "dft", "energy_above_hull_meV_per_atom": 30, "magnetic_order": "none"}, "notes_on_the_results": {"notes": ["In 10²¹ V/m², Vzz comes out as +0.25 (asymmetry 0.11) at Ge3. That isn't given as a value, since it changes much with the k-points.", "By Löwdin's projections, Cu1's d orbitals hold 9.71 electrons, and dxy + dx²−y² − (dxz + dyz)/2 − dz² is +0.02, with z along the axis of Vzz; Cu2's d orbitals hold 9.68 electrons, and dxy + dx²−y² − (dxz + dyz)/2 − dz² is −0.01, with z along the axis of Vzz. These counts move charge from anions to cations, so they compare only between sites with like neighbours, and to about 0.03 electron. A positive imbalance makes Vzz more positive, but uneven p orbitals, which aren't counted, often outweigh it.", "At Sr, Zn, Ge1 and Ge2, a coarser mesh of k-points may change the gradient by up to a quarter, or by 0.04 × 10²¹ V/m² where it is small."]}, "run_times": {"this_property": ["r²SCAN single point with electric field gradients (10 atoms, 2,250 k-points): 42 s on 16 vCPUs (AMD EPYC).", "r²SCAN single point with electric field gradients (10 atoms, 968 k-points): 59 s on 4 vCPUs (AMD EPYC).", "r²SCAN single point (10 atoms, 486 k-points): 54 s on 4 vCPUs (AMD EPYC).", "Together these used 19 vCPU-minutes."]}}